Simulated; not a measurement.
{"fragment": "CH3CH(CH3)NCHCNC(CH3)CH3", "formula": "C8H14N2", "face": "NiSi₂(111)", "about": "Part of a network of reactions for the thermal atomic layer deposition of NiSi2 on itself. The slab was cut from the crystal at rev-vdW-DF2's lattice (a = 5.437 Å), and is 10.9 Å thick, with its lowest 50% of atoms held and Si outermost. In rev-vdW-DF2 it had the lowest surface energy of 18 endings of 9 low-index faces that aren't polar, each in its smallest cell, at chemical potentials midway between those of the film's equilibria with its two neighbouring solids. In rev-vdW-DF2's tests of this slab with Cl, CO and an adatom, a finer k-mesh than the energies' moved an energy of adsorption by up to 0.02 eV (2.5%), a wider cell (where the site was the same) by 0.009 eV (1.1%), and more held layers by 0.01 eV (1.2%), where the percentages are of those energies' mean size.", "method": "Plane-wave PAW DFT. rev-vdW-DF2 made the structures and vibrations, from starts that learned potentials proposed, and r²SCAN+rVV10, optB88-vdW and RPBE are single points on those structures. optB88-vdW is close kin to rev-vdW-DF2, so their agreement shows little, and RPBE has no dispersion, so it binds large fragments too weakly. A star marks what is adsorbed. Each fragment is alone in its cell on a clean face, where a film that grows is crowded and rough. Energies are electronic, with no zero-point energy unless they say so. The slab is Ni48Si96, with its lowest 72 atoms held, in a cell of 1.54 nm² by 27.5 Å, with a dipole correction. Its k-mesh is 2×2 shifted for structures and 2×2 shifted for energies, which are extrapolated from a Gaussian smearing of 0.2 eV. Each energy had a search for lower electronic states. rev-vdW-DF2's also tested for a magnet, and the other methods have spin only where it found one. Free molecules and solids were relaxed in rev-vdW-DF2 too, in cells and meshes of their own, and each method has one cutoff for them and the slab. Atoms count as bonded within 1.22 times the sum of their covalent radii plus 0.1 Å, and hollows of different stacking aren't told apart. Wavenumbers are with the slab held still, so by the reduced mass the stretch of a bond to one of its atoms is too low, by up to about half where that atom is much the lighter.", "search": "The learned potential PET-MAD relaxed 112 starts, which were made by docking it at random sites. It then tried 96 changes to the lowest. Another learned potential relaxed 144 more starts. DFT relaxed 4 of the proposed structures.", "known_errors": ["Against 9 binding energies of H, O and small molecules on Ru, Rh and Ir, derived from measurements, the mean absolute error was 0.33 eV (29% of the mean size) in rev-vdW-DF2, 0.49 (43%) in r²SCAN+rVV10, 0.33 (29%) in optB88-vdW and 0.29 (25%) in RPBE. In rev-vdW-DF2, all of them were too strong. RPBE's error is mostly that of NH₃ and two alkanes, which it binds too weakly or not at all. In rev-vdW-DF2, 7 differences between them of over 0.2 eV (0.61 on average) were 25% off, and 100% had the right sign. So rev-vdW-DF2 missed our pass mark (0.2 eV and 25%, with differences under 50% off and 85% right in sign). Trends between faces are barely tested. No measured case had a halogen, a precursor or a large ligand, or was on Mo or a compound.", "A random 75 early fragments were searched again, about three times as hard and from another seed. In rev-vdW-DF2 that found a state over 0.1 eV lower (3% of a mean formation energy) in 6 of them, by at most 0.8 eV. The larger ones among them had had about 50 to 65 starts on PET-MAD, where later ones have 112."], "first_starts_that_became_something_else_on_PET-MAD": {"cyclo[C(CH3)2C(CHNCH(CH3)2)N]*": 1, "cyclo[C(CH3)2N(CH(CH3)2)CHCN]*": 1}, "formation_energy_eV": {"reaction": "8 CH4(g) + 2 NH3(g) → CH3CH(CH3)NCHCNC(CH3)CH3* + 12 H2(g)", "rev-vdW-DF2": 6.99, "r²SCAN+rVV10": 7.95, "optB88-vdW": 6.82, "RPBE": 10.19, "range": "3.37 eV, 42% of their mean size (1.13 eV without RPBE)", "signs": "agree"}, "in_rev-vdW-DF2": {"bonded": "C to 1 Si; N to 1 Si (×2); C to 1 Ni and 1 Si", "bonds_to_the_slab_Å": {"C5–Si(s)": [2.08], "N10–Si(s)": [1.83], "C11–Si(s)": [1.97], "C11–Ni(s)": [2.08], "N14–Si(s)": [1.83]}, "own_bonds_Å": {"C1–C5": 1.53, "C5–C6": 1.52, "C5–N10": 1.48, "N10–C11": 1.46, "C11–C12": 1.43, "C12–N14": 1.32, "N14–C15": 1.49, "C15–C17": 1.53, "C15–C21": 1.53}, "bader_charge_e": -2.19, "bader_charges_e": {"C1": 0.02, "C5": -0.12, "C6": 0.02, "N10": -1.31, "C11": -0.39, "C12": 0.55, "N14": -1.41, "C15": 0.32, "C17": 0.02, "C21": 0.02}, "work_function_eV": {"clean": 4.74, "with_it": 3.94}, "d_band_centre_of_the_bonded_atoms_when_clean_eV": -2.66, "largest_move_of_a_slab_atom_Å": 0.29, "poses_and_their_eV_above_it_on_the_structures_mesh": [["C to 1 Si; N to 1 Si (×2); C to 1 Ni and 1 Si", 0.0], ["N to 1 Si (×2); C to 1 Ni and 1 Si", 0.08], ["C to 1 Si; N to 1 Si (×2); C to 1 Ni and 1 Si", 0.13], ["N to 1 Si (×2); C to 1 Ni and 1 Si", 0.27]], "structure_Å": "C1 0.00 0.00 2.68; H2 -0.36 0.43 3.63; H3 -0.87 -0.40 2.13; H4 0.68 -0.84 2.90; C5 0.73 1.08 1.88; C6 1.83 1.68 2.75; H7 1.40 2.11 3.67; H8 2.41 2.46 2.24; H9 2.54 0.89 3.04; N10 -0.26 2.09 1.46; C11 0.04 3.48 1.14; C12 -0.57 4.40 2.05; H13 -0.61 4.11 3.11; N14 -1.16 5.53 1.70; C15 -1.63 6.51 2.71; H16 -2.02 7.36 2.12; C17 -0.46 7.02 3.56; H18 0.33 7.43 2.91; H19 -0.80 7.81 4.23; H20 -0.03 6.21 4.17; C21 -2.77 5.93 3.54; H22 -2.43 5.09 4.17; H23 -3.58 5.58 2.89; H24 -3.17 6.70 4.21; Si(s) 1.53 0.24 0.17; Si(s) -1.44 1.85 0.09; Ni(s) -0.55 3.86 -0.82; Si(s) 1.64 3.88 0.05; Si(s) -1.58 5.83 -0.07"}, "run_times": ["a search for a fragment's poses with the learned potential PET-MAD (168 atoms): 1,570 s on 16 vCPUs (Intel Xeon).", "relaxations with a learned potential, and not DFT (168 atoms): 42 s on one shared H100.", "rev-vdW-DF2 relaxation of a slab, 5 runs (144 to 168 atoms): 56 to 426 s each on 16 vCPUs (AMD EPYC).", "rev-vdW-DF2 single point on a slab, with a search for lower electronic states, 4 runs (144 to 168 atoms): 54 to 1,316 s each on 16 vCPUs (AMD EPYC, Intel Xeon).", "r²SCAN+rVV10 single point on a slab, with a search for lower electronic states, 2 runs (144 to 168 atoms): 322 to 441 s each on 16 vCPUs (Intel Xeon).", "optB88-vdW single point on a slab, with a search for lower electronic states, 2 runs (144 to 168 atoms): 44 to 232 s each on 16 vCPUs (AMD EPYC, Intel Xeon).", "RPBE single point on a slab, with a search for lower electronic states, 2 runs (144 to 168 atoms): 42 to 52 s each on 16 vCPUs (AMD EPYC).", "rev-vdW-DF2 force constants of an adsorbate by finite differences in the DFT code, 4 runs (168 atoms): 1,500 to 2,267 s each on 16 vCPUs (AMD EPYC, Intel Xeon)."]}